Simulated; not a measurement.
{"formula": "K2NpO2Cl4", "space_group": "C2/m", "property": "refractive index and optical absorption", "method": {"name": "r²SCAN+rVV10 by independent particles, moved to HSE06's gap, without excitons, local fields, phonons or spin–orbit coupling", "program": "dft", "known_error": "We have no test on magnets, and in our tests on 54 other crystals with direct gaps over 1.2 eV, it missed the refractive index measured below the gap by 3% on average."}, "notes": ["Spin–orbit coupling, which is left out, splits a partly filled f shell, and may change the gap and this spectrum markedly.", "The onsets share the error of HSE06's gap. We have no test on such magnets, and in our tests on four magnetic dioxides of actinides HSE06 missed the measured gap by 0.3 eV on average.", "Coordinates of k are in the reciprocal axes of the conventional cell.", "The remaining notes are on the crystal's structure and ground state.", "A partly filled 5f shell has several states in r²SCAN, and a calculation can end in one that is up to 0.1 eV per atom above the lowest, with another gap and another ranking of the magnetic orders.", "The ground state's moments on neptunium are the spins alone, without the orbital moments that spin–orbit coupling brings. The real moments on neptunium, and their order, may be quite different, or they may vanish.", "r²SCAN puts the filled 5f levels of neptunium too high and the empty ones too low, so the real gap may be much wider than r²SCAN's, as it was by 1.5 to 2 eV in our tests of three dioxides.", "With spin–orbit coupling a gap in r²SCAN+rVV10 is usually too narrow, so it needn't be nearer the real one than the gap without.", "r²SCAN+rVV10 can choose the wrong magnetic order, or give one to a crystal that really has none."], "caution": "Some of these results are doubtful; see the notes after them.", "values": {"refractive_index_at_long_wavelengths": 1.73, "electronic_permittivity": 3.01, "refractive_index_at_589_nm": 1.77, "refractive_index_at_589_nm_by_polarisation": {"at 33° from c": 1.74, "at 24° from a": 1.76, "along b": 1.8}, "birefringence_at_long_wavelengths": 0.039, "birefringence_at_589_nm": 0.057, "abbe_number": 31, "onset_of_direct_absorption_at_1_per_μm_eV": 4.36, "onset_above_band_gap_eV": 1.12, "onset_of_direct_absorption_at_10_per_μm_eV": 4.45, "direct_absorption_at_589_nm_per_μm": 0, "efficiency_of_an_ideal_solar_cell_0.5_μm_thick_by_direct_absorption_percent": 0.0}, "structure": {"cell": {"a": 11.035, "b": 7.362, "c": 5.348, "beta": 80.69}, "sites": [["K", "4i", 0.3349, 0, 0.3122], ["Np", "2a", 0, 0, 0], ["O", "4i", 0.1231, 0, 0.7459], ["Cl", "8j", 0.1098, 0.2628, 0.2165]], "relaxed_in": "r²SCAN+rVV10", "starting_structure": "a calculated one, made by putting other elements into a structure from the Materials Project or the Crystallography Open Database and relaxing it with the learned potential PET-OMat"}, "ground_state": {"method": "r²SCAN+rVV10", "program": "dft", "energy_above_hull_meV_per_atom": 0, "magnetic_order": "ferromagnetic", "kind_of_order_is_decided_in_this_method": false}, "notes_on_the_results": {"notes": ["Every transition is moved up by 2.01 eV, which makes the least direct gap 3.29 eV, as in HSE06. The band gap in HSE06 is 3.24 eV, and without phonons nothing is absorbed between the two.", "The transition across r²SCAN+rVV10's least direct gap, at the zone-boundary point k = (0.5, 0.5, 0), is forbidden or nearly so: its Kane energy 2|p|²/m is under 0.01 eV. No transition at that point up to 3.0 eV higher has a mean Kane energy of 1 eV.", "Direct absorption that is under 1 per μm, but can still matter in a thick piece, begins at the least direct gap of 3.29 eV.", "Some polarisation reaches 1 per μm at 4.35 eV, and at 4.53 eV all of them do, a spread of 0.17 eV. The first polarisation lies at 39° from c and the last at 48° from c, 87° apart.", "Up to 10 eV, the mean ε₂, smoothed by 0.1 eV, has 6 peaks, of which the lowest in energy and the most prominent are 1.4 at 4.6 eV, 1.7 at 5.0 eV, 1.6 at 5.9 eV and 2.3 at 9.5 eV.", "The shift exceeds the gap that it corrects, so the strength of the absorption near the edge is uncertain. Where that absorption is strong, the index is uncertain too, even at long wavelengths. In a magnet one shift for all transitions is crude, and those within an ion's own shell, which colour many such crystals, are missing. With Np, spin–orbit coupling could lower the edge by anything from almost nothing to about 1.2 eV, and no value from this spectrum is corrected for that. If p, d or f levels of Np form a band edge, spin–orbit coupling mixes them, which can brighten a weak or forbidden transition, though not one that parity forbids, and can shrink the spread between polarisations. r²SCAN+rVV10 misplaces the f levels of Np, so the transitions from or to them are unreliable.", "The remaining notes are on the crystal's structure and ground state.", "The magnetic order is undecided, since the lowest states are too close to rank with confidence.", "The gap depends on the order: in r²SCAN+rVV10 and on the same k-points, another state, with opposed spins and no net moment, has a gap that is 0.08 eV wider."]}, "run_times": {"this_property": ["HSE06 single point with band energies, 2 runs (9 atoms, 36 k-points, bands at 5 k-points, spin-polarised): 2.0 to 2.1 min each on 16 vCPUs (Intel Xeon).", "PBEsol+U single point, 2 runs (9 atoms, 12 k-points, spin-polarised): 6 to 7 s each on 4 vCPUs (Intel Xeon).", "PBEsol+U search for the lowest filling of the orbitals (9 atoms, 12 k-points, spin-polarised, light settings): 20 s on 4 vCPUs (Intel Xeon).", "r²SCAN+rVV10 single point with independent-particle optics, 2 runs (9 atoms, 252 k-points, spin-polarised): 58 s (1 k-point for the optics, 26 empty bands) and 2.5 min (52 empty bands, k·p interpolation between the k-points) on 16 vCPUs (Intel Xeon).", "Together these used 2.1 vCPU-hours."]}}